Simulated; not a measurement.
{"formula": "AgCN4H4", "space_group": "P-1", "property": "Seebeck coefficient against doping and temperature", "of": {"carriers": "holes"}, "method": {"name": "Boltzmann equation at a constant relaxation time, on r²SCAN's bands with spin–orbit coupling and without rVV10", "program": "The DFT code and BoltzTraP2 26.3.1", "known_error": "In our only tests with gaps over 1 eV in r²SCAN, on three oxides and TiCoSb, whose gaps reach 2.2 eV, it fell short of all 14 measured coefficients, typically by a third."}, "notes": ["BoltzTraP2 interpolated the bands from 395 k-points that symmetry leaves distinct, and misses further points near the edges by about 1 meV.", "Each mass is that of one parabolic band with as many holes and the same conductivity or Seebeck coefficient.", "The values without an axis are for grains of all orientations side by side. In so low a symmetry the axes are the conductivity's principal ones, which are found anew at each doping and temperature.", "While one sign of carrier conducts, the coefficient depends on how the relaxation time changes with energy, and not on its length. The second set of values has scattering in proportion to the density of states, which in doped crystals missed measurements by more, nearly always falling short, and sometimes had the wrong sign.", "The highest power factor is sought among the dopings of 10¹⁷ to 10²¹ per cm³ that give the coefficient the carriers' own sign, and leave the Fermi level within 0.5 eV of the gap.", "Doping only moves the Fermi level in the static crystal's bands, which is crude at 10²¹ per cm³. Phonon drag and polarons are left out, and whether the crystal can be so doped or so heated isn't calculated.", "The remaining notes are on the crystal's structure and ground state.", "r²SCAN makes azides too stable beside N₂. So an azide can seem stable though the real one would release energy by giving off N₂.", "The gap in r²SCAN+rVV10 is typically 20 to 30% too narrow, by our tests."], "caution": "The crystal's structure or ground state is in some doubt; see the notes after the results.", "values": {"net_doping_per_cm3": [1e+18, 1e+19, 1e+20, 1e+21], "seebeck_coefficient_microvolt_per_K": {"300 K": [602, 404, 211, 58], "600 K": [680, 481, 285, 105], "900 K": [724, 526, 328, 140]}, "seebeck_coefficient_with_scattering_by_density_of_states_microvolt_per_K": {"300 K": [566, 368, 176, 27], "600 K": [637, 438, 242, 61], "900 K": [678, 480, 282, 91]}, "seebeck_coefficient_by_axis_microvolt_per_K": {"best conducting": {"300 K": [601, 403, 209, 59], "600 K": [678, 480, 283, 102], "900 K": [720, 521, 324, 133]}, "second": {"300 K": [600, 402, 208, 53], "600 K": [677, 478, 282, 105], "900 K": [725, 527, 330, 146]}, "third": {"300 K": [637, 438, 242, 72], "600 K": [714, 516, 318, 129], "900 K": [759, 561, 362, 169]}}, "conductivity_over_relaxation_time_1e18_per_ohm_m_s": {"300 K": [0.02, 0.2, 2.0, 16], "600 K": [0.017, 0.17, 1.7, 14], "900 K": [0.014, 0.14, 1.4, 12]}, "conductivity_over_relaxation_time_by_axis_1e18_per_ohm_m_s": {"best conducting": {"300 K": [0.038, 0.38, 3.7, 31], "600 K": [0.033, 0.33, 3.2, 27], "900 K": [0.027, 0.26, 2.6, 22]}, "second": {"300 K": [0.019, 0.19, 1.9, 15], "600 K": [0.016, 0.16, 1.6, 13], "900 K": [0.013, 0.13, 1.3, 11]}, "third": {"300 K": [0.0027, 0.027, 0.29, 3.3], "600 K": [0.0031, 0.031, 0.31, 3.1], "900 K": [0.003, 0.03, 0.3, 2.8]}}, "fermi_level_below_the_valence_band_top_eV": {"300 K": [-0.12, -0.06, 0.01, 0.14], "600 K": [-0.3, -0.18, -0.05, 0.12], "900 K": [-0.49, -0.32, -0.13, 0.08]}, "conductivity_mass_in_electron_masses": {"300 K": [1.4, 1.4, 1.4, 1.7], "600 K": [1.6, 1.6, 1.7, 2.0], "900 K": [2.0, 2.0, 2.0, 2.4]}, "seebeck_mass_in_electron_masses": {"300 K": [2.3, 2.3, 2.3, 2.0], "600 K": [2.1, 2.1, 2.1, 1.9], "900 K": [2.0, 2.0, 2.0, 1.8]}, "highest_power_factor_over_relaxation_time_1e10_W_per_m_K2_s": {"300 K": 9.5, "600 K": 19, "900 K": 25}, "doping_at_that_power_factor_per_cm3": {"300 K": 2e+20, "600 K": 4e+20, "900 K": 6e+20}, "seebeck_coefficient_at_that_power_factor_microvolt_per_K": {"300 K": 154, "600 K": 169, "900 K": 178}, "gap_of_these_bands_eV": 3.08}, "structure": {"cell": {"a": 5.626, "b": 5.937, "c": 6.31, "alpha": 67.57, "beta": 73.72, "gamma": 86.89}, "sites": [["Ag", "2i", 0.0712, 0.0669, 0.2413], ["C", "2i", 0.3853, 0.5728, -0.0003], ["N", "2i", 0.1774, 0.4392, 0.2069], ["N", "2i", 0.2057, 0.1759, 0.7732], ["N", "2i", 0.3639, 0.788, 0.4105], ["N", "2i", 0.4222, 0.1913, 0.679], ["H", "2i", 0.0248, 0.5406, 0.2036], ["H", "2i", 0.2163, 0.4263, 0.3593], ["H", "2i", 0.3322, 0.6063, 0.8366], ["H", "2i", 0.4268, 0.7516, -0.0008]], "relaxed_in": "r²SCAN+rVV10", "starting_structure": "a measured one from the Crystallography Open Database"}, "ground_state": {"method": "r²SCAN+rVV10", "program": "dft", "energy_above_hull_meV_per_atom": 302, "magnetic_order": "none"}, "notes_on_the_results": {"notes": ["The bands have a gap of 3.08 eV, against a gap of 3.09 eV without spin–orbit coupling.", "Within 0.3 eV of their top, the valence bands have maxima at the zone-boundary point k = (0.5, 0.5, 0.5) (one valley). Here k is in the reciprocal axes of the conventional cell. Valleys with a barrier of under 15 meV between them count as one.", "The remaining notes are on the crystal's structure and ground state.", "Its volume ends 10% smaller than in the measured structure from which it began."]}, "run_times": {"this_property": ["r²SCAN single point (20 atoms, 48 k-points): 11 s on 4 vCPUs (AMD EPYC).", "r²SCAN single point (20 atoms, 240 k-points): 11 s on 16 vCPUs (AMD EPYC).", "r²SCAN single point with band energies, 2 runs (20 atoms, 48 k-points): 6 s (bands at 29 k-points) and 16 s (bands at 150 k-points) on 16 vCPUs.", "r²SCAN+SOC single point with band energies, 2 runs (20 atoms, 48 k-points): 27 s (bands at 122 k-points) and 49 s (bands at 313 k-points) on 16 vCPUs (AMD EPYC).", "BoltzTraP2, band interpolation and Boltzmann transport (20 atoms, 7 bands, 395 irreducible k-points): 4 s on 4 vCPUs (Intel Xeon).", "BoltzTraP2, band interpolation and search for valleys (20 atoms, 7 bands, 395 irreducible k-points): 2 s on 4 vCPUs (Intel Xeon).", "Together these used 30 vCPU-minutes."]}}